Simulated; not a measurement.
{"title": "The residual resistivity of TaC (rock salt) with O on sites of C, 5.8 for each 100 of all its sites, which is 12% of its C sites", "composition, at.%": {"Ta": 50.0, "C": 44.2, "O": 5.8}, "the perfect crystal": "TaC (rock salt), Fm-3m (225)", "series": ["The residual resistivity of TaC (rock salt) with O on sites of C", "The residual resistivity of TaC (rock salt) with defects, about 6 for each 100 of all the crystal's sites", "The residual resistivity of carbides with O on sites of C, about 6 for each 100 of all the crystal's sites"], "method": "The Kubo–Greenwood formula, summed by our own script on the levels and velocities of plane-wave PAW DFT in VASP 6.6.1, in r²SCAN, PBEsol and LDA, all on structures that PBEsol relaxed at 520 eV on 2×2×2 k-points. Each method has one self-consistent run on each cell, on 8 other inequivalent k-points, at 400 eV, with a Gaussian smearing of 0.1 eV and the PBE PAW datasets C, O and Ta. The runs have no spin, and no moments were tried. A periodic cell conducts perfectly by itself, so each one's conductivity, as a mean over directions, was summed with an added scattering rate η of 0.1 to 0.5 eV (a Lorentzian's half width), and fitted to 1/(ρ + aη) + cη. The result is the cells' mean ρ, and the extrapolation is our own. The atoms are at rest, so it leaves out phonons, as well as grain boundaries, surfaces, spin–orbit coupling and localisation beyond the cell.", "structures found by": "Three supercells of different shapes each had 104 Ta and 104 C sites. In each, 12 random C atoms were replaced by O. Each cell was shaken and relaxed on the learned potential PET-MAD, and PBEsol then relaxed its atoms and its cell. The disorder is frozen in, and wasn't annealed. We didn't calculate whether the crystal would hold so much, or would hold it in this form, so a real film may instead have other defects, clusters or a second phase.", "our tests": "We compared about 680 of our results with about 3 defects for each 100 sites, in PBEsol, with the dilute limit by another method and program, which they needn't match exactly. In hosts with ample carriers, about 530 defects with no spin gave a median of 0.99 times that limit, with four fifths between 0.78 and 1.22 times, and all between 0.3 and 2.5. Another 70 weak scatterers, whose limit is under 5 µΩ·cm, gave 0.8 to 2.3 times, and 34 that were run with spin 0.2 to 1.9. In semimetals and other hosts with few carriers, 46 gave 0.1 to 3.3 times. That leaves out the cases that we call unresolved and ten whose guests lay in another place, and no larger amount was compared. The functionals share these errors, so their spread is no bound on them.", "lab check": "This method narrowly passed its lab check on crystals. r²SCAN (or PBEsol, for three with moments) was off by a factor of 1.32 on average, where our limit for passing is 1.35, against the measured residual resistivities of 21 crystals with 2 to 26% of vacancies or solutes. It gave 0.6 to 1.3 times the measured value, but 3.5 times for one nitride whose perfect crystal is unstable. It put in the right order all ten pairs that differ only in amount, and whose measured values differ by over 20%. None had interstitials or exchanged atoms, and none was of NiAl, TiN, Ru, Mo, Rh or Ir.", "results": {"r²SCAN": {"the residual resistivity, in µΩ·cm": 48.7, "the same from each cell alone, µΩ·cm": [48.4, 51.6, 46.0], "the same from η of 0.2 to 0.6 eV, µΩ·cm": 51.0, "the same for the perfect crystal, which should give zero, µΩ·cm": 0.1, "states at the Fermi level, per eV and atom": 0.31, "the perfect crystal's states there": 0.31}, "PBEsol": {"the residual resistivity, in µΩ·cm": 48.0, "the same from each cell alone, µΩ·cm": [47.9, 49.7, 46.6], "the same from η of 0.2 to 0.6 eV, µΩ·cm": 50.2, "the same for the perfect crystal, which should give zero, µΩ·cm": 0.1, "states at the Fermi level, per eV and atom": 0.33, "the perfect crystal's states there": 0.32}, "LDA": {"the residual resistivity, in µΩ·cm": 48.1, "the same from each cell alone, µΩ·cm": [48.1, 49.4, 46.7], "the same from η of 0.2 to 0.6 eV, µΩ·cm": 50.2, "the same for the perfect crystal, which should give zero, µΩ·cm": 0.1, "states at the Fermi level, per eV and atom": 0.33, "the perfect crystal's states there": 0.32}}, "the methods' range, as % of their mean": 1, "the resistivity over the number of defects for each 100 of all the sites, µΩ·cm": {"r²SCAN": 8.4, "PBEsol": 8.3, "LDA": 8.3}, "each element's rough share of the states at the Fermi level within the atoms' spheres, in r²SCAN, %": {"Ta": 86, "C": 11, "O": 2}, "the relaxed cells, in PBEsol": {"density, g/cm³": 14.6, "the perfect crystal's density, g/cm³": 14.6, "swelling over the perfect crystal with as many sites, % by volume (unsure by 0.5 points or more)": 0.6, "the largest principal strain of any cell against the perfect crystal, at equal volumes, % (unsure by up to 2 points)": 0.2, "rms move of the atoms from their sites, Å": 0.09, "shortest and typical distance from an atom of the first element to the nearest of the second, Å": {"O–O": [2.63, 2.98], "O–C": [2.89, 3.05], "O–Ta": [2.07, 2.19], "C–C": [3.07, 3.12], "C–Ta": [2.06, 2.14], "Ta–Ta": [2.88, 3.02]}}, "the first cell": {"vectors, Å": [[6.678, -8.9, 6.687], [-11.121, -6.674, -0.007], [4.441, -6.673, -11.131]], "atoms, Å": [["C", -2.22, -17.83, -4.45], ["C", -2.23, -8.89, -8.91], ["C", 8.88, -13.35, -2.18], ["C", 0.01, -17.81, -2.23], ["C", 2.22, -11.12, -6.68], ["C", 4.43, -8.91, -6.66], ["C", -4.45, -13.36, -6.68], ["C", -0.03, -15.56, -4.48], ["C", 2.23, -13.35, -4.46], ["C", 4.45, -11.11, -4.43], ["C", -4.44, -15.57, -4.47], ["C", 2.22, -15.56, -2.21], ["C", 4.45, -13.36, -2.22], ["C", 6.66, -11.12, -2.22], ["C", -2.22, -15.56, -2.21], ["C", -4.47, -8.91, -6.69], ["C", 4.45, -15.59, -0.03], ["C", 6.65, -13.35, 0.0], ["C", -2.22, -17.81, -0.01], ["C", -2.21, -11.11, -6.68], ["C", 0.0, -8.89, -6.68], ["C", 2.23, -6.66, -6.7], ["C", -2.24, -13.37, -4.47], ["C", -0.01, -11.13, -4.47], ["C", 2.22, -8.88, -4.44], ["C", 4.44, -6.67, -4.44], ["C", -4.47, -11.13, -4.49], ["C", -0.01, -13.33, -2.23], ["C", 2.2, -11.13, -2.2], ["C", 4.42, -8.88, -2.21], ["C", -4.45, -13.36, -2.22], ["C", 0.0, -15.56, 0.0], ["C", 2.21, -13.33, 0.01], ["C", 4.46, -11.13, -0.01], ["C", -4.45, -15.57, 0.01], ["C", -4.44, -6.68, -4.47], ["C", 4.45, -13.33, 2.25], ["C", 6.67, -11.12, 2.24], ["C", -2.24, -15.58, 2.21], ["C", -2.24, -8.88, -4.45], ["C", 0.0, -6.66, -4.46], ["C", 2.23, -4.45, -4.46], ["C", -6.67, -8.92, -4.48], ["C", -2.21, -11.14, -2.21], ["C", 0.0, -8.87, -2.26], ["C", -6.7, -11.14, -2.22], ["C", -2.22, -13.33, 0.0], ["C", 2.17, -8.89, 0.03], ["C", 4.46, -6.67, -0.01], ["C", -4.46, -11.14, 0.0], ["C", 0.01, -13.35, 2.22], ["C", 2.21, -11.11, 2.23], ["C", 4.47, -8.91, 2.25], ["C", -4.44, -13.35, 2.23], ["C", -6.68, -6.68, -2.22], ["C", 2.25, -13.36, 4.46], ["C", -4.44, -15.56, 4.47], ["C", -4.43, -8.86, -2.23], ["C", 0.0, -4.43, -2.22], ["C", -8.88, -8.89, -2.23], ["C", -2.22, -8.89, -0.01], ["C", 2.2, -4.5, 0.0], ["C", -6.65, -8.89, -0.02], ["C", -2.18, -11.11, 2.21], ["C", 2.21, -6.69, 2.26], ["C", -6.66, -11.12, 2.23], ["C", -2.21, -13.36, 4.46], ["C", -0.02, -11.12, 4.47], ["C", 2.23, -8.92, 4.44], ["C", 0.0, -17.83, -6.65], ["C", -6.64, -4.46, -0.01], ["C", 6.68, -17.78, -4.46], ["C", 8.92, -15.56, -4.41], ["C", -2.23, -4.46, -0.01], ["C", -0.02, -2.22, -0.03], ["C", -8.91, -6.66, 0.0], ["C", -4.46, -8.87, 2.21], ["C", -2.21, -6.7, 2.24], ["C", 0.01, -4.45, 2.22], ["C", -4.42, -15.58, -8.89], ["C", 2.25, -15.57, -6.69], ["C", 4.44, -13.33, -6.67], ["C", 6.69, -11.13, -6.67], ["C", 2.21, -17.8, -4.45], ["C", 4.46, -15.58, -4.42], ["C", 6.66, -13.37, -4.45], ["C", -2.23, -13.37, -8.91], ["C", -0.01, -11.15, -8.91], ["C", 2.2, -8.88, -8.88], ["C", 4.46, -6.66, -8.9], ["C", -4.47, -11.13, -8.9], ["C", -0.01, -13.37, -6.67], ["O", 6.65, -15.59, -2.19], ["O", -6.66, -11.08, -6.76], ["O", 2.06, -6.69, -2.17], ["O", -0.01, -11.02, 0.06], ["O", 4.47, -11.09, 4.45], ["O", -2.3, -6.69, -2.21], ["O", 0.09, -6.66, -0.07], ["O", -0.01, -8.95, 2.13], ["O", 4.52, -6.65, 4.54], ["O", -0.05, -20.02, -4.46], ["O", -4.27, -6.67, -0.07], ["O", -2.23, -15.66, -6.67], ["Ta", 6.56, -13.37, -6.71], ["Ta", 2.33, -20.0, -4.41], ["Ta", 4.46, -17.8, -4.44], ["Ta", 6.71, -15.61, -4.57], ["Ta", 8.76, -13.37, -4.29], ["Ta", -0.01, -13.32, -8.78], ["Ta", 2.22, -11.16, -8.93], ["Ta", 4.46, -8.93, -8.9], ["Ta", -2.2, -17.82, -6.66], ["Ta", 0.13, -15.61, -6.7], ["Ta", 2.24, -13.34, -6.71], ["Ta", 4.45, -11.09, -6.63], ["Ta", -0.03, -17.66, -4.46], ["Ta", 2.21, -15.58, -4.45], ["Ta", 4.47, -13.35, -4.44], ["Ta", 6.69, -11.11, -4.48], ["Ta", 0.0, -20.0, -2.26], ["Ta", 2.21, -17.84, -2.23], ["Ta", 4.31, -15.57, -2.24], ["Ta", 6.66, -13.2, -2.23], ["Ta", -4.48, -13.33, -8.88], ["Ta", -2.24, -11.15, -8.94], ["Ta", -0.03, -9.04, -8.91], ["Ta", 2.37, -6.63, -8.87], ["Ta", -4.56, -15.58, -6.68], ["Ta", -2.25, -13.22, -6.7], ["Ta", -0.01, -11.12, -6.65], ["Ta", 2.22, -8.89, -6.71], ["Ta", 4.46, -6.79, -6.65], ["Ta", -2.25, -15.59, -4.31], ["Ta", -0.01, -13.41, -4.49], ["Ta", 2.23, -11.12, -4.44], ["Ta", 4.44, -8.87, -4.4], ["Ta", -2.2, -17.82, -2.22], ["Ta", 0.03, -15.58, -2.24], ["Ta", 2.2, -13.28, -2.21], ["Ta", 4.42, -11.11, -2.22], ["Ta", -0.01, -17.64, -0.01], ["Ta", 2.23, -15.57, 0.05], ["Ta", 4.47, -13.38, 0.0], ["Ta", 6.66, -11.1, 0.04], ["Ta", -4.34, -11.13, -6.71], ["Ta", -2.22, -8.92, -6.7], ["Ta", -0.01, -6.68, -6.56], ["Ta", 2.07, -4.46, -6.7], ["Ta", -4.46, -13.35, -4.5], ["Ta", -2.25, -11.13, -4.45], ["Ta", -0.01, -8.88, -4.41], ["Ta", 2.24, -6.65, -4.58], ["Ta", -4.45, -15.63, -2.24], ["Ta", -2.25, -13.3, -2.22], ["Ta", 0.0, -11.13, -2.38], ["Ta", 2.2, -9.04, -2.2], ["Ta", 4.61, -6.69, -2.23], ["Ta", -2.24, -15.57, -0.03], ["Ta", 0.0, -13.5, -0.01], ["Ta", 2.34, -11.09, 0.03], ["Ta", 4.42, -8.88, -0.02], ["Ta", -2.19, -17.82, 2.19], ["Ta", -0.01, -15.54, 2.25], ["Ta", 2.24, -13.32, 2.24], ["Ta", 4.43, -11.14, 2.13], ["Ta", -6.69, -11.16, -4.3], ["Ta", -4.47, -8.92, -4.46], ["Ta", -2.22, -6.64, -4.57], ["Ta", 0.0, -4.43, -4.42], ["Ta", -4.45, -11.1, -2.27], ["Ta", -2.22, -9.06, -2.22], ["Ta", -0.1, -6.63, -2.36], ["Ta", 2.17, -4.35, -2.22], ["Ta", -4.45, -13.35, 0.06], ["Ta", -2.34, -11.09, 0.02], ["Ta", -0.05, -8.83, -0.17], ["Ta", 2.32, -6.71, 0.16], ["Ta", -4.48, -15.59, 2.25], ["Ta", -2.19, -13.33, 2.2], ["Ta", 0.02, -11.25, 2.34], ["Ta", 2.37, -8.91, 2.27], ["Ta", 4.43, -6.68, 2.14], ["Ta", -2.2, -15.59, 4.43], ["Ta", 0.01, -13.36, 4.46], ["Ta", 2.11, -11.13, 4.43], ["Ta", 4.46, -8.82, 4.5], ["Ta", -6.68, -8.89, -2.2], ["Ta", -4.58, -6.66, -2.36], ["Ta", -2.18, -4.53, -2.21], ["Ta", 0.12, -2.21, -2.27], ["Ta", -6.67, -11.12, -0.04], ["Ta", -4.4, -9.0, -0.02], ["Ta", -2.11, -6.72, 0.14], ["Ta", -0.03, -4.28, -0.04], ["Ta", -4.46, -11.11, 2.27], ["Ta", -2.35, -8.91, 2.19], ["Ta", 0.0, -6.54, 2.32], ["Ta", 2.26, -4.46, 2.25], ["Ta", -4.31, -13.35, 4.31], ["Ta", -2.22, -11.13, 4.45], ["Ta", -0.01, -8.89, 4.58], ["Ta", -8.88, -8.91, 0.03], ["Ta", -6.81, -6.68, 0.02], ["Ta", -4.43, -4.33, -0.04], ["Ta", -2.25, -2.19, 0.17], ["Ta", 0.01, -0.14, -0.02], ["Ta", -6.63, -8.9, 2.08]]}, "run_times": ["relaxations with the learned potential PET-MAD, and not DFT, 4 runs (208 atoms): 26 to 59 s each on 4 vCPUs (AMD EPYC, Intel Xeon).", "PBEsol relaxation, in VASP, 4 runs (208 atoms): 468 to 3,867 s each on 32 vCPUs (AMD EPYC, Intel Xeon).", "r²SCAN single point with optical matrix elements, in VASP, 6 runs (208 atoms): 1,004 to 1,677 s each on 32 vCPUs (AMD EPYC, Intel Xeon).", "PBEsol single point with optical matrix elements, in VASP, 6 runs (208 atoms): 798 to 1,352 s each on 32 vCPUs (AMD EPYC).", "LDA single point with optical matrix elements, in VASP, 6 runs (208 atoms): 655 to 1,401 s each on 32 vCPUs (AMD EPYC)."]}